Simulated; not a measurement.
{"formula": "ScCu2", "space_group": "I4/mmm", "property": "relaxed structure and ground state", "method": {"name": "revPBE", "program": "dft", "in_general": "The crystal is relaxed with density functional theory in a plane-wave PAW code, using revPBE, a GGA functional, with spin. DFT starts from a learned potential's guess (PET-MAD or PET-OMat) where that lies near the starting structure, and from the starting structure too where the guess goes far. A few collinear magnetic orders are tried wherever a moment survives, and the relaxation keeps the starting symmetry unless such an order lowers it. All this is at 0 K, for perfectly ordered crystals, without zero-point energy, spin–orbit coupling, a Hubbard U or long-range dispersion forces."}, "structure": {"cell": {"a": 3.337, "c": 8.443}, "sites": [["Sc", "2a", 0, 0, 0], ["Cu", "4e", 0, 0, 0.327]], "relaxed_in": "revPBE", "starting_structure": "a calculated one from the Materials Project", "before_relaxation": {"space_group": "I4/mmm", "cell": {"a": 3.276, "c": 8.326}, "sites": [["Sc", "2a", 0, 0, 0], ["Cu", "4e", 0, 0, 0.3262]]}}, "values": {"volume_Å3_per_atom": 15.67, "density_g_per_cm3": 6.08, "formation_energy_eV_per_atom": -0.257, "band_gap_eV": 0.0, "magnetic_order": "none"}, "notes_on_the_results": {"notes": ["Relaxed ScCu₂: space group I4/mmm, 3 atoms in the primitive cell, 15.67 Å³ per atom, 6.08 g/cm³", "Neighbours: Sc has 10 Cu (2 at 2.76 and 8 at 2.78 Å) and 4 Sc at 3.34 Å. Cu has 5 Cu (4 at 2.69 and 1 at 2.92 Å) and 5 Sc (1 at 2.76 and 4 at 2.78 Å).", "Formation energy: −0.257 eV per atom, from hcp Sc (space group P6_3/mmc, ferromagnetic in revPBE, unlike the real metal) and fcc Cu (space group Fm-3m).", "Magnetism: no moments. No lower state came from starting with parallel spins.", "Band gap (revPBE): none, so it is a metal. The density of states at the Fermi level, averaged over about 0.1 eV, is 0.41 per eV per atom."]}, "run_times": {"this_calculation": ["revPBE single point, 4 runs (3 atoms): from 3 s (200 k-points, spin-polarised) to 4 s (864 k-points, spin-polarised, light settings) on 4 vCPUs (AMD EPYC), summing to 13 s.", "revPBE relaxation, 2 runs (3 atoms): 5 s (864 k-points, 5 steps) and 10 s (4,608 k-points, 4 steps) on 4 vCPUs (AMD EPYC).", "revPBE single point with band energies (3 atoms, 972 k-points, bands at 387 k-points): 5 s on 4 vCPUs (AMD EPYC).", "Together these used 2.2 vCPU-minutes."]}}